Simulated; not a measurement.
{"formula": "YScIn2", "space_group": "Fm-3m", "property": "magnetic ground state among collinear orders", "method": {"name": "r²SCAN", "program": "dft", "known_error": "On metals with no moment on V to Ni or in an f shell in our tests, it told rightly whether a magnet has a net moment or is an antiferromagnet in 4 of 7, gave moments to 7 of 18 that have no magnetic order, and made weak magnets' moments several times too large. Its competing phases and elements may have used any of our builds. Put on one zero, their energies agreed within 0.13 meV per atom in nine of ten, but about one magnetic run in fifty ended in another state."}, "notes": ["The moments are spins alone, and a site's is that within a sphere whose radius is about 0.4 of its atom's shortest bond."], "caution": "Some of these results are doubtful; see the notes after them.", "values": {"magnetic_order": "antiferromagnetic", "kind_of_order_is_decided_in_this_method": false, "net_moment_μB_per_formula_unit": 0.0, "site_moments_μB": {"Y": [0.08, -0.08], "Sc": [0.23, -0.23]}, "list_of_orders": [{"order": "the ground state's order (spins opposed in 2/3 of the Sc–Sc pairs at 5.17 Å)", "energy_meV_per_magnetic_atom": -4.9}, {"order": "no moments", "energy_meV_per_magnetic_atom": 0}]}, "structure": {"cell": {"a": 7.308}, "sites": [["Y", "4a", 0, 0, 0], ["Sc", "4b", 0.5, 0.5, 0.5], ["In", "8c", 0.25, 0.25, 0.25]], "relaxed_in": "r²SCAN", "starting_structure": "a calculated one from the Alexandria database"}, "ground_state": {"method": "r²SCAN", "program": "dft", "energy_above_hull_meV_per_atom": 48}, "notes_on_the_results": {"notes": ["By their coarse meshes of k-points, the list's energies can be several meV off.", "Another structure of this formula, one from Alexandria in space group Pmmm, lies 32 meV per atom below the crystal.", "The magnetic order is undecided, since the lowest states are too close to rank with confidence. The values are for one of them. Spins are opposed in 2/3 of the Sc–Sc pairs at 5.17 Å and in none at 7.31 Å. The spins form alternating (100) layers, 3.7 Å apart. Only some starts reach its moments, and DFT often gives such a metal moments that the real one lacks, so this one's may not be real.", "This is the lowest state found from five collinear starts. The list's distances and energies, per Sc, are from rougher runs with fewer k-points, on the structure relaxed from parallel spins. With the full k-points, and relaxed only where that promised a gain, this state lies 3.1 meV per Sc below the state without moments. Relaxing this order promised next to no gain, so its structure is the one to which the parallel start relaxed."]}}